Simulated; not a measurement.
{"formula": "NiRh2Ir", "space_group": "Pmmm", "property": "magnetic ordering temperature, exchange couplings and magnons", "method": {"name": "r²SCAN linear response, with a classical Monte Carlo", "program": "The DFT code and UppASD 6.0.2"}, "notes": ["The spins are turned slightly, with all the electrons free to relax, and the energy is mapped on E = −Σ J e·e over pairs of unit vectors, so a positive J favours parallel spins.", "The Curie–Weiss temperature is much rougher than an ordering temperature, and can have the wrong sign where couplings compete.", "A coupling's neighbours are the number of such pairs that an atom of its first site has, on average.", "The values leave out spin–orbit coupling.", "The remaining notes are on the crystal's structure and ground state.", "r²SCAN can give a metal moments that are too large, or that the real one lacks, and can choose the wrong order."], "caution": "Some of these results are doubtful; see the notes after them.", "structure": {"cell": {"a": 2.679, "b": 3.741, "c": 5.257}, "sites": [["Ni", "1a", 0, 0, 0], ["Rh", "2t", 0.5, 0.5, 0.2457], ["Ir", "1c", 0, 0, 0.5]], "relaxed_in": "r²SCAN", "starting_structure": "a calculated one from the Alexandria database"}, "values": {"neel_temperature_K": 180, "mean_field_temperature_K": 236, "curie_weiss_temperature_K": 92, "model_keeps_the_order": true, "magnon_bandwidth_meV": 162, "fastest_magnon_speed_km_per_s": 34, "slowest_magnon_speed_km_per_s": 17, "mean_spins_with_what_they_induce_μB": {"Ni": 1.07}, "chief_couplings": [{"pair": "Ni–Ni", "distance_Å": 2.68, "neighbours": 2, "spins": "parallel", "J_meV": 14.2}, {"pair": "Ni–Ni", "distance_Å": 3.74, "neighbours": 2, "spins": "parallel", "J_meV": 3.0}, {"pair": "Ni–Ni", "distance_Å": 4.6, "neighbours": 4, "spins": "parallel", "J_meV": 1.3}, {"pair": "Ni–Ni", "distance_Å": 5.26, "neighbours": 2, "spins": "opposed", "J_meV": -6.0}, {"pair": "Ni–Ni", "distance_Å": 5.36, "neighbours": 2, "spins": "parallel", "J_meV": 3.7}, {"pair": "Ni–Ni", "distance_Å": 6.45, "neighbours": 4, "spins": "opposed", "J_meV": 0.8}, {"pair": "Ni–Ni", "distance_Å": 10.51, "neighbours": 2, "spins": "parallel", "J_meV": 0.8}]}, "ground_state": {"method": "r²SCAN", "program": "dft", "energy_above_hull_meV_per_atom": 28, "magnetic_order": "antiferromagnetic"}, "notes_on_the_results": {"notes": ["In this calculation it is a metal. The moment on Rh (0.22 μB) counts as induced, and not as a spin. Induced moments are by Hirshfeld's partitioning.", "All of one atom's couplings add up to: Ni +60.9 meV. In such a sum each counts as positive where it favours this order. The model fades them out between 12 and 24 Å, and each sum is of the faded ones, though the chief couplings are given whole. In the model, parallel spins lie 19 meV per spin above this order, with the structure held.", "In the model this order is stable against every small turn, so no spiral, canting or other order lies lower.", "Moments this small change their size as they turn, which the model leaves out, so the temperatures may be wrong by a factor of two or more. Couplings that oppose this order cancel 31% of those that favour it. The Monte Carlo's figure is sensitive to errors in that share.", "The magnons are from linear spin-wave theory without anisotropy. The higher magnons would be broadened by the electrons' spin flips. The model holds these small moments at a fixed size, so its magnons may be far off.", "The response is on a k-mesh of 960 points, with a smearing of 0.1 eV.", "A metal's distant couplings converge slowly. In our test on 142 metals of up to 16 atoms, by the force theorem, a k-mesh 1.5 times as fine, with the couplings faded out by 36 Å, changed the mean-field temperature by a median 1%. It changed those stiffnesses and magnon speeds that we would give as values by a median 3%, and one in ten by over 14%, and it reversed the order's stability against small turns in 9 of the metals."]}, "run_times": {"this_property": ["r²SCAN single point (8 atoms, 140 k-points, spin-polarised, light settings): 13 s on 4 vCPUs (Intel Xeon).", "r²SCAN single point with exchange couplings (8 atoms, 960 k-points, spin-polarised): 11 min on 8 vCPUs (Intel Xeon).", "UppASD, classical Heisenberg Monte Carlo temperature scan with the model's ground state and spin waves (2 spins and 1,108 couplings per cell, supercells of some thousands of spins): 5.2 min on 4 vCPUs (AMD EPYC).", "Together these used 1.8 vCPU-hours."]}}